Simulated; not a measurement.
{"material": "amorphous Zr₀.₇Nb₀.₃O₂.₁₅ on 4H-SiC", "family": "amorphous insulators on GaN and silicon carbide", "design": {"channel": "4H-SiC", "host": "Zr", "guest": "Nb", "share": 0.3, "nitrogen": 0}, "what": "one cell of amorphous Zr₀.₇Nb₀.₃O₂.₁₅", "formula": "Nb10Zr23O71", "method": "Quenched from the melt with the learned potential PET-MAD, which also gave the vibrations, and relaxed with its cell in r²SCAN (our DFT code). The gap with vibrations is from one snapshot, so its difference from the gap at rest is noisy. A gap is at Γ. It passes over one filled level for every 20 anions, and up to as many empty ones that are spread over fewer than ten atoms. The optical permittivity is from r²SCAN in VASP.", "check_against_measurements": {"summary": "Barriers for holes were compared with 18 photoemission values from three groups, mostly of simple oxides on GaN. A change of insulator within one group's values was 0.63 eV off, against 1.03 eV for predicting no change, but among the metal oxides alone it was hardly better than predicting no change. Barriers for electrons failed the same check (1.6 eV off, no better than no change), and oxynitrides, the interface's own dipole and the other properties are unchecked.", "properties": {"barrier for holes": {"bar": "missed, with an error in a change of 0.63 eV, where 0.5 was allowed and predicting no change gives 1.03", "least_change_taken_as_resolved": "0.65 eV"}}, "failed": {"barrier for electrons": "an error in a change of 1.63 eV, against a bar of 0.50 and 1.60 for predicting no change"}}, "known_limit": "Against 12 measured cases on GaN and SiC, ten of this method's conduction edges were within about 0.8 eV, as often high as low. MgO's was about 3 eV too low, and that of an oxide of Al and Ti 1.5 eV too high. So a change in the barrier for electrons between insulators was no better than predicting none.", "caveats": ["By our own rule, a cell is partly crystallised if its cations' strongest Bragg peak is over half a perfect crystal's. Glassy ones have 0.15 to 0.4 of it, and some lie between.", "The hybrid's gaps of these glasses can miss those of real films by about 2 eV either way. Silica's is 9.9 eV against a measured 8.9 (Afanas'ev and Stesmans, 2000), and MgO's barriers on GaN are 2.3 eV for holes and 0.1 for electrons, against a measured 1.2 and 2.8 (Supardan and colleagues, 2019)."], "quench_ps": 14.4, "partly_crystallised": false, "density_g_cm3": 5.115, "optical_permittivity_zz": 4.599, "gap_ev": {"r2scan": 4.0, "hse06": 4.548, "dielectric_dependent_pbe0": 5.014, "dielectric_dependent_pbe0_with_vibrations": 4.797}, "cations": {"Nb": {"anions_around": 5.9, "median_bond_angstrom": 1.99}, "Zr": {"anions_around": 6.652, "median_bond_angstrom": 2.122}}, "largest_force_left_ev_angstrom": 0.015, "structure_from_learned_potential": {"lattice_angstrom": [[11.138, 0.0, 0.0], [0.0, 11.138, 0.0], [0.0, 0.0, 11.138]], "sites_fractional": [["O", 0.0337, 0.1839, 0.9802], ["Nb", 0.0408, 0.874, 0.6479], ["Zr", 0.7795, 0.4664, 0.3029], ["Zr", 0.473, 0.4049, 0.1263], ["O", 0.2174, 0.3738, 0.8745], ["O", 0.9553, 0.6472, 0.0839], ["O", 0.3371, 0.0649, 0.3434], ["Zr", 0.5482, 0.301, 0.4], ["Nb", 0.2052, 0.2165, 0.947], ["Zr", 0.7408, 0.506, 0.6072], ["O", 0.0879, 0.2237, 0.7769], ["O", 0.8242, 0.2042, 0.8218], ["Zr", 0.2783, 0.1962, 0.2333], ["Zr", 0.2009, 0.5184, 0.2634], ["O", 0.7658, 0.6935, 0.6081], ["O", 0.0567, 0.4692, 0.3854], ["O", 0.6459, 0.5975, 0.7625], ["O", 0.3658, 0.5435, 0.7432], ["Zr", 0.5076, 0.8877, 0.6261], ["O", 0.8241, 0.4288, 0.1246], ["Zr", 0.7145, 0.0475, 0.2205], ["Nb", 0.9561, 0.1137, 0.8177], ["O", 0.8769, 0.0424, 0.4404], ["O", 0.427, 0.7234, 0.5631], ["O", 0.6055, 0.4036, 0.9845], ["O", 0.2228, 0.3427, 0.3237], ["O", 0.8561, 0.5659, 0.4495], ["O", 0.4321, 0.7654, 0.3047], ["O", 0.4397, 0.4383, 0.491], ["Zr", 0.4338, 0.617, 0.4086], ["O", 0.2769, 0.088, 0.8758], ["O", 0.6375, 0.8522, 0.4988], ["Zr", 0.2921, 0.7004, 0.6841], ["O", 0.9424, 0.8525, 0.1452], ["O", 0.0878, 0.6837, 0.2951], ["O", 0.9038, 0.0633, 0.2118], ["O", 0.4004, 0.8285, 0.7639], ["Zr", 0.1168, 0.7728, 0.1277], ["O", 0.7764, 0.7008, 0.9394], ["O", 0.4207, 0.5169, 0.9814], ["O", 0.7196, 0.1814, 0.1008], ["O", 0.6252, 0.6106, 0.4413], ["Zr", 0.3296, 0.3606, 0.6156], ["O", 0.9259, 0.7888, 0.4618], ["O", 0.107, 0.9437, 0.4911], ["O", 0.6636, 0.8724, 0.7772], ["Nb", 0.7655, 0.7397, 0.7798], ["O", 0.2399, 0.7126, 0.8629], ["O", 0.5234, 0.0413, 0.733], ["Nb", 0.2439, 0.0554, 0.4786], ["O", 0.3874, 0.5176, 0.2415], ["O", 0.4659, 0.9438, 0.9775], ["Zr", 0.0407, 0.4038, 0.7589], ["O", 0.1182, 0.1467, 0.3477], ["O", 0.9812, 0.2651, 0.5484], ["O", 0.3249, 0.2951, 0.0685], ["O", 0.6701, 0.1659, 0.3609], ["O", 0.2408, 0.2083, 0.5509], ["O", 0.3114, 0.8224, 0.0853], ["Zr", 0.9648, 0.9284, 0.3341], ["O", 0.7081, 0.16, 0.623], ["O", 0.9256, 0.7902, 0.7486], ["O", 0.7707, 0.8692, 0.2971], ["O", 0.9545, 0.02, 0.6745], ["O", 0.196, 0.1117, 0.0989], ["Zr", 0.749, 0.2961, 0.9734], ["Zr", 0.0252, 0.025, 0.082], ["Zr", 0.2492, 0.549, 0.9319], ["Zr", 0.786, 0.7618, 0.1143], ["O", 0.8982, 0.302, 0.333], ["O", 0.6114, 0.1799, 0.886], ["Nb", 0.7445, 0.7391, 0.4292], ["O", 0.1202, 0.9266, 0.2335], ["O", 0.4517, 0.2619, 0.253], ["Nb", 0.4706, 0.8412, 0.1602], ["O", 0.1224, 0.8931, 0.9871], ["Nb", 0.5719, 0.2049, 0.7069], ["O", 0.5409, 0.9831, 0.2138], ["O", 0.2057, 0.6078, 0.0982], ["O", 0.0822, 0.4152, 0.1357], ["Nb", 0.0524, 0.2966, 0.4023], ["O", 0.2537, 0.5962, 0.4277], ["O", 0.7704, 0.6471, 0.2592], ["Zr", 0.0374, 0.633, 0.4593], ["O", 0.0635, 0.5353, 0.8899], ["O", 0.6107, 0.4216, 0.259], ["O", 0.1689, 0.9025, 0.7397], ["O", 0.1679, 0.441, 0.6356], ["O", 0.919, 0.9968, 0.9287], ["O", 0.7177, 0.9369, 0.0531], ["Zr", 0.2925, 0.8974, 0.9103], ["O", 0.1199, 0.7105, 0.6057], ["O", 0.59, 0.7424, 0.1095], ["O", 0.7122, 0.3745, 0.4707], ["Zr", 0.5262, 0.4753, 0.8278], ["Zr", 0.8132, 0.1943, 0.4831], ["Nb", 0.9684, 0.4864, 0.0405], ["O", 0.3605, 0.9691, 0.5592], ["O", 0.4338, 0.3207, 0.7615], ["O", 0.9004, 0.3887, 0.9129], ["O", 0.8984, 0.4784, 0.6752], ["O", 0.6503, 0.3751, 0.7219], ["O", 0.4824, 0.2239, 0.5572], ["Zr", 0.6171, 0.9996, 0.915]]}, "structure_after_r2scan": {"lattice_angstrom": [[11.19, 0.006, -0.1], [0.006, 11.393, -0.006], [-0.1, -0.006, 10.602]], "sites_fractional": [["O", 0.0614, 0.2345, 0.0293], ["Nb", 0.031, 0.8876, 0.6518], ["Zr", 0.7953, 0.466, 0.289], ["Zr", 0.478, 0.4215, 0.1284], ["O", 0.2099, 0.3823, 0.8497], ["O", 0.9477, 0.5191, 0.1902], ["O", 0.3265, 0.0931, 0.335], ["Zr", 0.5642, 0.3008, 0.4058], ["Nb", 0.2197, 0.2263, 0.9337], ["Zr", 0.7451, 0.5102, 0.6084], ["O", 0.0857, 0.2062, 0.7948], ["O", 0.7511, 0.131, 0.8028], ["Zr", 0.2716, 0.2347, 0.2329], ["Zr", 0.2042, 0.5263, 0.2911], ["O", 0.7883, 0.6918, 0.616], ["O", 0.0645, 0.4777, 0.408], ["O", 0.6435, 0.5969, 0.7567], ["O", 0.3609, 0.5379, 0.7242], ["Zr", 0.5029, 0.8893, 0.6244], ["O", 0.8271, 0.3501, 0.097], ["Zr", 0.7243, 0.0464, 0.2163], ["Nb", 0.9253, 0.1319, 0.7881], ["O", 0.8484, 0.0468, 0.4028], ["O", 0.4389, 0.7292, 0.5668], ["O", 0.6033, 0.4125, 0.9847], ["O", 0.2537, 0.3568, 0.3949], ["O", 0.8534, 0.5739, 0.4413], ["O", 0.4471, 0.762, 0.3022], ["O", 0.4827, 0.4469, 0.4934], ["Zr", 0.4559, 0.617, 0.4163], ["O", 0.2919, 0.0989, 0.8615], ["O", 0.6416, 0.8499, 0.501], ["Zr", 0.2896, 0.6915, 0.6694], ["O", 0.9572, 0.7951, 0.1587], ["O", 0.1199, 0.6905, 0.3288], ["O", 0.9111, 0.0403, 0.1816], ["O", 0.3804, 0.831, 0.764], ["Zr", 0.1377, 0.7826, 0.1405], ["O", 0.8001, 0.6826, 0.9407], ["O", 0.4143, 0.5307, 0.9765], ["O", 0.6971, 0.1421, 0.0537], ["O", 0.6333, 0.6152, 0.4662], ["Zr", 0.3303, 0.3861, 0.583], ["O", 0.9201, 0.7943, 0.4626], ["O", 0.0916, 0.9561, 0.485], ["O", 0.647, 0.8631, 0.7832], ["Nb", 0.762, 0.745, 0.7837], ["O", 0.2147, 0.6858, 0.8479], ["O", 0.5313, 0.0473, 0.7167], ["Nb", 0.2361, 0.0612, 0.4731], ["O", 0.384, 0.5278, 0.2509], ["O", 0.4691, 0.955, 0.9766], ["Zr", 0.0308, 0.3846, 0.758], ["O", 0.1142, 0.1778, 0.346], ["O", 0.9632, 0.2618, 0.5861], ["O", 0.3265, 0.3169, 0.0524], ["O", 0.6915, 0.1979, 0.3153], ["O", 0.2123, 0.1976, 0.564], ["O", 0.3175, 0.8242, 0.0819], ["Zr", 0.9606, 0.9246, 0.3284], ["O", 0.6649, 0.1969, 0.5611], ["O", 0.9134, 0.822, 0.7618], ["O", 0.7713, 0.8652, 0.2872], ["O", 0.9309, 0.0299, 0.6486], ["O", 0.2314, 0.1146, 0.0912], ["Zr", 0.7225, 0.282, 0.9383], ["Zr", 0.0581, 0.0469, 0.082], ["Zr", 0.2377, 0.5427, 0.9402], ["Zr", 0.7784, 0.7653, 0.11], ["O", 0.9225, 0.3151, 0.3521], ["O", 0.5572, 0.1987, 0.8833], ["Nb", 0.7455, 0.7416, 0.4261], ["O", 0.1212, 0.9396, 0.2382], ["O", 0.4476, 0.2838, 0.2546], ["Nb", 0.4794, 0.8455, 0.1543], ["O", 0.1272, 0.9022, 0.9931], ["Nb", 0.5533, 0.2132, 0.6969], ["O", 0.5567, 0.978, 0.2222], ["O", 0.1884, 0.6083, 0.11], ["O", 0.1398, 0.3825, 0.1887], ["Nb", 0.0784, 0.3105, 0.4531], ["O", 0.2835, 0.5775, 0.4851], ["O", 0.7464, 0.6484, 0.256], ["Zr", 0.022, 0.6356, 0.4762], ["O", 0.0349, 0.4802, 0.9391], ["O", 0.6186, 0.434, 0.2525], ["O", 0.1549, 0.9283, 0.7469], ["O", 0.1457, 0.4065, 0.6118], ["O", 0.9499, 0.0398, 0.9215], ["O", 0.7293, 0.9242, 0.0383], ["Zr", 0.2976, 0.9194, 0.9062], ["O", 0.1105, 0.7276, 0.6129], ["O", 0.586, 0.7449, 0.0886], ["O", 0.7305, 0.3862, 0.4634], ["Zr", 0.5212, 0.4801, 0.8221], ["Zr", 0.8212, 0.2044, 0.4664], ["Nb", 0.99, 0.3973, 0.0838], ["O", 0.3543, 0.9673, 0.5477], ["O", 0.4313, 0.3339, 0.7452], ["O", 0.886, 0.3013, 0.8464], ["O", 0.9116, 0.4967, 0.6758], ["O", 0.6574, 0.3671, 0.7397], ["O", 0.4472, 0.2343, 0.542], ["Zr", 0.6231, 0.0217, 0.9124]]}, "run_times": ["r²SCAN and HSE06 on the channel's crystal in our DFT code (8 atoms): 8 s on 16 vCPUs (Intel Xeon).", "melt, quench and vibrations of the glass with PET-MAD, 6 runs (104 atoms): 1,535 to 2,185 s each on 4 vCPUs (AMD EPYC).", "r²SCAN relaxation of the glass in our DFT code, 6 runs (104 atoms): 171 to 678 s each on 16 vCPUs (AMD EPYC, Intel Xeon).", "levels of the glass in our DFT code, once with HSE06 and twice with dielectric-dependent PBE0, 6 runs (104 atoms): 225 to 460 s each on 16 vCPUs (AMD EPYC, Intel Xeon).", "melt and quench of the insulator on the channel with PET-MAD, 10 runs (265 atoms): 949 to 1,619 s each on 16 vCPUs (AMD EPYC).", "r²SCAN relaxation of the stack in our DFT code, 10 runs (361 atoms): 207 to 441 s each on 16 vCPUs (AMD EPYC, Intel Xeon)."]}